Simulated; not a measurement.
{"formula": "InV3O8", "space_group": "P1", "property": "surface energy and band edges", "of": {"face": "(0 1 0)", "terminations": ["O, with V at 0.80 Å beneath it as cut", "O, with V at 0.55 Å beneath it as cut"]}, "method": {"name": "r²SCAN+U (U = 1 eV on V) on a slab, with HSE06 for the band edges that are marked so", "program": "dft"}, "notes": ["The cut breaks 7.8 V–O (1.73 to 1.97 Å) bonds per nm², for the two new faces together.", "The slab's two sides differ, so its energy and stress are their means, and any pair of numbers is in the order of the terminations.", "The slab is bare and stoichiometric. A learned potential (PET-OMat) chose its cut and starting positions, from which r²SCAN+U relaxed it, with its middle held.", "The remaining notes are on the crystal's structure and ground state.", "r²SCAN+U can choose the wrong magnetic order, or give one to a crystal that really has none.", "A U can give moments to a compound with one d electron that really has none, as it does the metal SrVO₃, and VO₂, whose ions really pair."], "caution": "Some of these results are doubtful; see the notes after them.", "values": {"mean_surface_energy_J_per_m2": null, "ionisation_energy_eV": null, "electron_affinity_eV": null}, "structure": {"cell": {"a": 3.83, "b": 6.372, "c": 6.669, "alpha": 73.95, "beta": 89.73, "gamma": 72.76}, "sites": [["In", "1a", 0, 0, 0], ["V", "1a", 0.6109, 0.7723, 0.4014], ["V", "1a", 0.6499, 0.596, 0.9682], ["V", "1a", 0.9169, 0.167, 0.4214], ["O", "1a", 0.0674, 0.8628, 0.3628], ["O", "1a", 0.1934, 0.6276, 0.997], ["O", "1a", 0.4476, 0.1055, 0.3828], ["O", "1a", 0.565, 0.8722, 0.0656], ["O", "1a", 0.6637, 0.6689, 0.7095], ["O", "1a", 0.7458, 0.5009, 0.3748], ["O", "1a", 0.8506, 0.304, 0.0768], ["O", "1a", 0.9428, 0.1143, 0.6791]], "relaxed_in": "r²SCAN+U (U = 1 eV on V)", "starting_structure": "a calculated one from the Alexandria database", "slab": {"atoms": 72, "thickness_A": 17.5, "surface_cell": {"a": 7.67, "b": 7.71, "gamma": 120.3}}}, "ground_state": {"method": "r²SCAN+U", "program": "dft", "energy_above_hull_meV_per_atom": 88, "magnetic_order": "ferromagnetic", "kind_of_order_is_decided_in_this_method": false}, "notes_on_the_results": {"notes": ["Those differ slightly, which adds to the error of any difference between the runs, and can by itself fail a check.", "The slab, or the cell that it's set against, may not have kept the crystal's state of spins and orbitals, since the slab has under a quarter of that cell's gap. So its figures are unreliable, and none is given as a value.", "In the slab's middle, the orbitals that have a U started from the crystal's own filling. Near its faces they went on from a thinner slab's, which had started from that too. The free atoms were slightly shaken. Some or all of the outer V ions ended in another filling than the crystal's. The outer ions' other fillings weren't searched, and one may lie lower.", "The remaining notes are on the crystal's structure and ground state.", "The crystal's relaxation began in space group Cm with 12 atoms in the primitive cell, and didn't keep that symmetry."], "on_the_method": {"known_error": "None applies, since it gives no value."}}, "run_times": {"this_property": ["The learned potential PET-OMat, first guess at the structure, which DFT may not use (24 atoms): 20 s on 4 vCPUs (AMD EPYC).", "The learned potential PET-OMat, screening and relaxations of candidate slabs, 6 runs: from 1.9 min (at most 96 atoms, 1 face) to 8.5 min (at most 96 atoms, 12 faces) on 16 vCPUs, summing to 26 min.", "r²SCAN+U single point, 21 runs (spin-polarised): from 15 s (24 atoms, 48 k-points) to 21 min (96 atoms, 56 k-points, cell with vacuum) on 16 vCPUs, summing to 77 min.", "r²SCAN+U single point, 2 runs (120 atoms, spin-polarised, cell with vacuum): 13 min (45 k-points) and 62 min (42 k-points) on 32 vCPUs.", "r²SCAN+U single point, 3 runs (spin-polarised, cell with vacuum): from 8.3 min (72 atoms, 9 k-points) to 86 min (120 atoms, 6 k-points) on 16 vCPUs (AMD EPYC), summing to 3.0 h.", "r²SCAN+U single point, 2 runs (spin-polarised, cell with vacuum): 45 min (72 atoms, 64 k-points) and 3.2 h (120 atoms, 42 k-points) on 32 vCPUs.", "r²SCAN+U relaxation in a fixed cell, 7 runs (spin-polarised): from 35 s (24 atoms, 42 k-points, 7 steps) to 8.4 min (72 atoms, 6 k-points, cell with vacuum, 27 steps) on 16 vCPUs (AMD EPYC), summing to 24 min.", "r²SCAN+U single point with band energies (72 atoms, 64 k-points, bands at 20 k-points, spin-polarised, cell with vacuum): 6.8 min on 16 vCPUs (AMD EPYC).", "r²SCAN+U single point with band energies (12 atoms, 64 k-points, bands at 1 k-point, spin-polarised): 23 s on 4 vCPUs (AMD EPYC).", "HSE06 single point with band energies (12 atoms, 64 k-points, bands at 2 k-points, spin-polarised): 53 s on 16 vCPUs (AMD EPYC).", "HSE06 single point (48 atoms, 9 k-points, spin-polarised, cell with vacuum): 68 min on 16 vCPUs (AMD EPYC).", "Together these used 268 vCPU-hours.", "These runs were for 6 cuts of its faces together."]}}